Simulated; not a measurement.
{"formula": "Hf2MnPt", "space_group": "P4/mmm", "property": "magnetic ground state among collinear orders", "method": {"name": "r²SCAN", "program": "dft", "known_error": "On metals of V to Ni other than oxides and halides in our tests, it told rightly whether a magnet has a net moment or is an antiferromagnet in 82 of 96, made strong magnets' net moments 14% too large on average, and gave moments to 13 of 22 that have no magnetic order. Its competing phases and elements may have used any of our builds. Put on one zero, their energies agreed within 0.13 meV per atom in nine of ten, but about one magnetic run in fifty ended in another state."}, "notes": ["The moments are spins alone, and a site's is that within a sphere whose radius is about 0.4 of its atom's shortest bond.", "The values with spin–orbit coupling rest on a further run, with no atom moved and the spins started along c. All the others leave it out.", "Moments that are too large can reverse the polarisation's sign, as they do in iron.", "In our tests r²SCAN made most magnetic metals' net moments too large, a few by over half. A weak moment can be several times too large, and even a large one may not be real."], "caution": "Some of these results are doubtful; see the notes after them.", "structure": {"cell": {"a": 4.651, "c": 3.289}, "sites": [["Hf", "2e", 0, 0.5, 0.5], ["Mn", "1a", 0, 0, 0], ["Pt", "1c", 0.5, 0.5, 0]], "relaxed_in": "r²SCAN", "starting_structure": "a calculated one from the Alexandria database"}, "values": {"magnetic_order": "ferromagnetic", "kind_of_order_is_decided_in_this_method": true, "net_moment_μB_per_formula_unit": 2.05, "magnetisation_T": 0.34, "site_moments_μB": {"Hf": -0.33, "Mn": 3.13, "Pt": 0.1}, "spin_polarisation_at_fermi_level_percent": -14, "with_spin_orbit": {"sizes_of_spin_moments_μB": {"Hf": 0.31, "Mn": 3.14}, "net_spin_moment_μB_per_formula_unit": 2.13}, "without_it_on_the_same_k_points": {"sizes_of_spin_moments_μB": {"Hf": 0.32, "Mn": 3.13}, "net_spin_moment_μB_per_formula_unit": 2.06}, "list_of_orders": [{"order": "parallel spins", "energy_meV_per_magnetic_atom": 0}, {"order": "spins opposed in none of the Mn–Mn pairs at 3.28 Å and all at 4.66 Å", "energy_meV_per_magnetic_atom": 48}, {"order": "spins opposed in none of the Mn–Mn pairs at 3.28 Å and 1/4 at 4.66 Å", "energy_meV_per_magnetic_atom": 65}, {"order": "spins opposed in half of the Mn–Mn pairs at 3.28 Å and none at 4.66 Å", "energy_meV_per_magnetic_atom": 149}, {"order": "spins opposed in all of the Mn–Mn pairs at 3.28 Å and none at 4.66 Å", "energy_meV_per_magnetic_atom": 224}]}, "ground_state": {"method": "r²SCAN", "program": "dft", "energy_above_hull_meV_per_atom": 155}, "notes_on_the_results": {"notes": ["By their coarse meshes of k-points, the list's energies can be several meV off.", "The polarisation is averaged over about 0.1 eV, and is negative since it favours the minority spin.", "The opposed moments on Hf are too small to count in the order's name, and over 0.5 μB they would make it ferrimagnetic.", "This is the lowest state found from 11 collinear starts. The list's distances and energies, per Mn, are from rougher runs with fewer k-points, on the structure relaxed from parallel spins. With the two compared states relaxed and with the full k-points, the best other state lies 42 meV per Mn higher. The list leaves out further states, from +159 up."]}}